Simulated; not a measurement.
{"formula": "Cs2CoS2", "space_group": "Ibam", "property": "Bader charges", "method": {"name": "r²SCAN+rVV10, with Bader's analysis of the density", "program": "our DFT code", "known_error": "In our tests on over 100 crystals, our DFT code's and VASP's mean charges of an element differed by 0.01 e in the median, and by about 0.3 e at most, in perchlorates, where our DFT code's match a calculation with all the electrons."}, "notes": ["A Bader charge is not an oxidation state: in a salt it's usually smaller, and in an alloy it also counts how the atoms share the space.", "Our own script averages the atoms' charges, and gives any maximum of the density on a bond between two like atoms of a non-metal or metalloid to those atoms.", "The remaining notes are on the crystal's structure and ground state.", "Without a U, the gap in r²SCAN+rVV10 of a compound with moments on an open d shell can be several times too narrow.", "r²SCAN+rVV10 can choose the wrong magnetic order, or give one to a crystal that really has none."], "values": {"mean_charges_e": {"Cs": 0.77, "Co": 0.85, "S": -1.2}, "mean_basin_volumes_Å3": {"Cs": 37.5, "Co": 12.5, "S": 32.9}}, "structure": {"cell": {"a": 7.165, "b": 13.72, "c": 6.248}, "sites": [["Cs", "8j", 0.163, 0.3493, 0], ["Co", "4a", 0, 0, 0.25], ["S", "8j", 0.1666, 0.0908, 0]], "relaxed_in": "r²SCAN+rVV10", "starting_structure": "a calculated one from the Materials Project"}, "ground_state": {"method": "r²SCAN+rVV10", "program": "our DFT code", "energy_above_hull_meV_per_atom": 0, "magnetic_order": "antiferromagnetic"}, "run_times": {"this_property": ["Our DFT code, r²SCAN+rVV10 single point with Bader charges (20 atoms, 64 k-points, spin-polarised): 43 s on 16 vCPUs (AMD EPYC)."]}}